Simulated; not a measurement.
{"formula": "Y6Se3S2", "space_group": "C2/m", "property": "electric field gradients and quadrupole couplings", "method": {"name": "r²SCAN", "program": "dft", "known_error": "In our tests on 74 crystals, 83 quadrupole couplings of various elements lay typically 10% from the measured ones, and within 25% four times in five, though small ones can be far off."}, "notes": ["The gradients are for atoms at rest. Vzz is the tensor's principal value of largest size. A coupling is the size of eQVzz/h, for the isotope's tabulated quadrupole moment Q (Stone, IAEA, INDC(NDS)-0833, 2021). A site's number counts its element's sites in the structure's order."], "caution": "Some of these results are doubtful; see the notes after them.", "values": {"sites": {"Y1": {"Vzz_1e21_V_per_m2": 1.2, "asymmetry": 0.23}, "Y2": {"Vzz_1e21_V_per_m2": 1.26, "asymmetry": 0.23}, "Se1": {"Vzz_1e21_V_per_m2": 2.08, "asymmetry": 0.64}, "Se2": {"Vzz_1e21_V_per_m2": 2.0, "asymmetry": 0.13}, "S": {"Vzz_1e21_V_per_m2": -0.29, "asymmetry": 0.04, "Vzz_axis": "at 52° to its shortest bond (to Y)", "isotope": "33S", "quadrupole_coupling_size_MHz": 0.493, "highest_NQR_line_MHz": 0.247}}}, "structure": {"cell": {"a": 6.842, "b": 11.834, "c": 6.943, "beta": 109.18}, "sites": [["Y", "4i", 0.2391, 0, 0.7315], ["Y", "8j", 0.2446, 0.3312, 0.7294], ["Se", "2a", 0, 0, 0], ["Se", "4g", 0, 0.3327, 0], ["S", "4h", 0, 0.1661, 0.5]], "relaxed_in": "r²SCAN", "starting_structure": "a guess, made by putting other elements into another crystal's structure, and relaxing or resizing it with learned potentials"}, "ground_state": {"method": "r²SCAN", "program": "dft", "energy_above_hull_meV_per_atom": 7, "magnetic_order": "none"}, "notes_on_the_results": {"notes": ["At S, a coarser mesh of k-points changes the gradient by 7%.", "By Löwdin's projections, S's p orbital along the axis of Vzz holds 1.57 electrons, and the two across it 1.55 each on average. These counts move charge from anions to cations, so they compare only between sites with like neighbours, and to about 0.03 electron. In our tests an imbalance of under 0.2 electron followed the gradient poorly.", "At Y1, Y2, Se1 and Se2, a coarser mesh of k-points may change the gradient by up to a quarter, or by 0.04 × 10²¹ V/m² where it is small."]}, "run_times": {"this_property": ["r²SCAN single point with electric field gradients, 2 runs (11 atoms): 12 s (360 k-points) and 20 s (720 k-points) on 16 vCPUs (AMD EPYC).", "r²SCAN single point (11 atoms, 360 k-points): 19 s on 16 vCPUs (AMD EPYC).", "Together these used 14 vCPU-minutes."]}}